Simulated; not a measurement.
{"formula": "Sr3LaNb3O12", "space_group": "R3", "property": "electric field gradients and quadrupole couplings", "method": {"name": "r²SCAN", "program": "dft", "known_error": "In our tests on 74 crystals, 83 quadrupole couplings of various elements lay typically 10% from the measured ones, and within 25% four times in five, though small ones can be far off."}, "notes": ["The gradients are for atoms at rest. Vzz is the tensor's principal value of largest size. A coupling is the size of eQVzz/h, for the isotope's tabulated quadrupole moment Q (Stone, IAEA, INDC(NDS)-0833, 2021). A site's number counts its element's sites in the structure's order.", "The remaining notes are on the crystal's structure and ground state.", "In a wide-gap oxide of Ti, V, Nb, Ta, Mo or W, the gap in r²SCAN is typically 0 to 15% below the measured edge of absorption, by our tests."], "caution": "Some of these results are doubtful; see the notes after them.", "structure": {"cell": {"a": 5.673, "c": 27.304}, "sites": [["Sr", "3a", 0, 0, 0], ["Sr", "3a", 0, 0, 0.145], ["Sr", "3a", 0, 0, 0.4266], ["La", "3a", 0, 0, 0.5721], ["Nb", "3a", 0, 0, 0.287], ["Nb", "3a", 0, 0, 0.7101], ["Nb", "3a", 0, 0, 0.8619], ["O", "9b", 0.0002, 0.4361, 0.5783], ["O", "9b", 0.0019, 0.4358, 0.4064], ["O", "9b", 0.0042, 0.5666, 0.1663], ["O", "9b", 0.1161, 0.7796, 0.3236]], "relaxed_in": "r²SCAN", "starting_structure": "a calculated one from the Materials Project"}, "values": {"sites": {"Sr1": {"Vzz_1e21_V_per_m2": 0.62, "asymmetry": 0.0, "isotope": "87Sr", "quadrupole_coupling_size_MHz": 4.59, "highest_NQR_line_MHz": 0.765}, "Sr2": {"Vzz_1e21_V_per_m2": 1.82, "asymmetry": 0.0, "isotope": "87Sr", "quadrupole_coupling_size_MHz": 13.4, "highest_NQR_line_MHz": 2.23}, "Sr3": {"Vzz_1e21_V_per_m2": 2.98, "asymmetry": 0.0, "isotope": "87Sr", "quadrupole_coupling_size_MHz": 22.0, "highest_NQR_line_MHz": 3.66}, "La": {"Vzz_1e21_V_per_m2": 1.89, "asymmetry": 0.0, "isotope": "139La", "quadrupole_coupling_size_MHz": 9.4, "highest_NQR_line_MHz": 2.01}, "Nb1": {"Vzz_1e21_V_per_m2": 6.23, "asymmetry": 0.0, "Vzz_axis": "along c", "isotope": "93Nb", "quadrupole_coupling_size_MHz": 48.2, "highest_NQR_line_MHz": 8.04}, "Nb2": {"Vzz_1e21_V_per_m2": 8.08, "asymmetry": 0.0, "Vzz_axis": "along c", "isotope": "93Nb", "quadrupole_coupling_size_MHz": 62.5, "highest_NQR_line_MHz": 10.4}, "Nb3": {"Vzz_1e21_V_per_m2": 11.3, "asymmetry": 0.0, "Vzz_axis": "along c", "isotope": "93Nb", "quadrupole_coupling_size_MHz": 87.5, "highest_NQR_line_MHz": 14.6}, "O1": {"Vzz_1e21_V_per_m2": 2.22, "asymmetry": 0.52, "isotope": "17O", "quadrupole_coupling_size_MHz": 1.38, "highest_NQR_line_MHz": 0.394}, "O2": {"Vzz_1e21_V_per_m2": -1.5, "asymmetry": 0.35, "isotope": "17O", "quadrupole_coupling_size_MHz": 0.931, "highest_NQR_line_MHz": 0.273}, "O3": {"Vzz_1e21_V_per_m2": -1.28, "asymmetry": 0.98, "isotope": "17O", "quadrupole_coupling_size_MHz": 0.791, "highest_NQR_line_MHz": 0.21}, "O4": {"Vzz_1e21_V_per_m2": -1.68, "asymmetry": 0.42, "isotope": "17O", "quadrupole_coupling_size_MHz": 1.04, "highest_NQR_line_MHz": 0.301}}}, "ground_state": {"method": "r²SCAN", "program": "dft", "energy_above_hull_meV_per_atom": 5, "magnetic_order": "none"}, "notes_on_the_results": {"notes": ["By Löwdin's projections, Nb1's d orbitals hold 3.07 electrons, and dxy + dx²−y² − (dxz + dyz)/2 − dz² is +0.03, with z along the axis of Vzz; Nb2's d orbitals hold 3.12 electrons, and dxy + dx²−y² − (dxz + dyz)/2 − dz² is +0.11, with z along the axis of Vzz; Nb3's d orbitals hold 3.09 electrons, and dxy + dx²−y² − (dxz + dyz)/2 − dz² is +0.11, with z along the axis of Vzz. These counts move charge from anions to cations, so they compare only between sites with like neighbours, and to about 0.03 electron. A positive imbalance makes Vzz more positive, but uneven p orbitals, which aren't counted, often outweigh it.", "Where the asymmetry is near 1, Vzz's sign and axis say little."]}, "run_times": {"this_property": ["r²SCAN single point with electric field gradients (19 atoms, 196 k-points): 11 s on 16 vCPUs (AMD EPYC).", "r²SCAN single point (19 atoms, 196 k-points): 12 s on 16 vCPUs (AMD EPYC).", "Together these used 6.1 vCPU-minutes."]}}